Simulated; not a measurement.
{"formula": "CrVO4", "space_group": "C2/m", "property": "magnetocrystalline anisotropy and orbital moments", "method": {"name": "r²SCAN with spin–orbit coupling, in the projected form, by second variation, without the spins' canting", "program": "dft", "known_error": "On insulators with first-row d³ or high-spin d⁵ ions in our tests, it missed the measured anisotropy by up to 0.35 meV per magnetic atom. On eight of those in the DFT code, second variation missed by up to 0.13 meV, which was half of that crystal's measured value, and gave the wrong sign for one with a tiny anisotropy. r²SCAN has no unique form for spins that can tilt. On 60 random magnets with small cells, in the DFT code but with older PAW data and coarser k-meshes, the spin–orbit part in its multicollinear form, which we trust less, differed from the projected form's by a median of 21%, and had the other sign for 6."}, "notes": ["The anisotropy is for 0 K, and includes the dipolar energy. We haven't tested the orbital moments against measurements.", "The remaining notes are on the crystal's structure and ground state.", "A real form can lie above another if it is made at high pressure or temperature. DFT can also misrank two forms, as r²SCAN puts rutile above anatase, and hcp Co above bcc.", "In our tests on oxides, the gap in r²SCAN with a U missed measured ones by 0.5 eV on average, and was about as often too wide as too narrow.", "r²SCAN+U can choose the wrong magnetic order, or give one to a crystal that really has none."], "caution": "Some of these results are doubtful; see the notes after them.", "structure": {"cell": {"a": 9.802, "b": 8.846, "c": 6.821, "beta": 107.36}, "sites": [["Cr", "4g", 0, 0.1796, 0], ["Cr", "4i", 0.2024, 0, 0.3575], ["V", "4h", 0, 0.2514, 0.5], ["V", "4i", 0.2743, 0, 0.8986], ["O", "4i", 0.1395, 0, 0.0408], ["O", "4i", 0.2069, 0, 0.6401], ["O", "8j", 0.0456, 0.153, 0.2996], ["O", "8j", 0.1347, 0.3402, 0.0274], ["O", "8j", 0.1447, 0.3535, 0.6107]], "relaxed_in": "r²SCAN+U (U = 1 eV on Cr and 1 eV on V)", "starting_structure": "a measured one from the Crystallography Open Database"}, "values": {"anisotropy_constant_MJ_per_m3": 0.024, "anisotropy_energy_meV_per_magnetic_atom": 0.011, "easy_axis": "[1 0 0.41]", "hard_axis": "[0.01 0 1]", "direction_is_clear_of_the_known_error": false, "orbital_moments_μB": {"spins along [1 0 0.41]": {"Cr1": -0.027, "Cr2": -0.026}, "spins along b": {"Cr1": -0.024, "Cr2": -0.028}}}, "ground_state": {"method": "r²SCAN+U", "program": "dft", "energy_above_hull_meV_per_atom": 12, "magnetic_order": "antiferromagnetic"}, "notes_on_the_results": {"notes": ["In the calculated order, spins are parallel out to 3.18 Å, and opposed in all of the Cr2–Cr2 pairs at 4.81 Å and in all at 4.91 Å. An element's sites are numbered as they come in the structure. The real crystal's pattern can be another.", "Spin–orbit coupling is added to the collinear state by second variation. In r²SCAN the spin moments within atomic spheres are Cr1 ±2.30, Cr2 ±2.29, V2 ±0.06 μB. This calculation leaves out the U, so its moments and gap differ from the ground state's. Without spin–orbit coupling, and on a rough k-mesh, the gap is about 2.1 eV.", "The easiest direction comes out as [1 0 0.41]. Spins along b cost 0.0106 meV per magnetic atom more, and along [0.01 0 1], the hardest, 0.0250. The barrier between the first two is K = 0.0240 MJ/m³. K is less than semilocal functionals usually miss by in an insulator, so which direction is easier isn't settled.", "In meV per magnetic atom, the energy along b less that along [1 0 0.41] is made of +0.0137 from spin–orbit coupling in second variation and −0.0031 from the dipolar fields between the atoms (without a sample's shape). Half the change in each element's spin–orbit energy is Cr +0.0123, V +0.0013, O +0.0002. That splits what two elements cause together equally between them, and would add up to the first part if second order were exact.", "Orbital moments are means over a site's atoms, projected on orthogonalised (Löwdin) atomic orbitals, in second variation, and positive where parallel to the atom's spin.", "The dipolar part is summed over the spin density of the run without spin–orbit coupling. It leaves out each atom's field on itself, taking an atom to be all the points that lie nearest to it. With touching spheres as the atoms, it would be −0.0024 meV per magnetic atom, in place of −0.0031.", "In its projected form, r²SCAN sees the spin density only along the direction that is being tested, so a tilt of the spins away from that direction has no exchange field. Symmetry lets the spins cant when they lie along some of these directions. The projected form leaves out the energy of that canting, which can exceed the whole anisotropy, and reverse its sign. Second variation in the multicollinear form, which includes canting but can also give an ion a false anisotropy, above all one of spin ½, would make the whole energy along b less that along [1 0 0.41] +0.0095 meV per magnetic atom, in place of +0.0106.", "The finest k-mesh has 240 points, with a smearing of 0.05 eV. The directions are compared by their free energies at that smearing. The PAW data and the cutoff, of 594 eV, are the defaults of the DFT code.", "The remaining notes are on the crystal's structure and ground state.", "The crystal lies 12 meV per atom above another structure of this formula, a measured one (COD 1537316) in space group Cmcm."]}, "run_times": {"this_property": ["r²SCAN single point (48 atoms, 30 k-points, spin-polarised): 49 s on 8 vCPUs (Intel Xeon).", "NumPy and SciPy, dipolar sum over the spin density: 35 s on 8 vCPUs (Intel Xeon).", "r²SCAN single point with force-theorem magnetic anisotropy, continued from the converged state, 3 runs (48 atoms, 30 k-points, spin-polarised): from 2.0 min to 8.9 min (240-point k-mesh for the non-self-consistent bands) on 8 vCPUs (Intel Xeon), summing to 18 min.", "Together these used 2.6 vCPU-hours."]}}